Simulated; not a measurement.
{"formula": "NdCuO2", "space_group": "R-3m", "property": "effective masses", "method": {"name": "r²SCAN without spin–orbit coupling or phonons, as the bare bands' conductivity masses, averaged over each edge's carriers at 300 K", "program": "Our DFT code and BoltzTraP2 26.3.1", "known_error": "We have no test with 4f electrons in the core, and in our tests against HSE06 with spin–orbit coupling, r²SCAN's mean masses were 8% off for the electrons of 12 semiconductors and 13% off for the holes of nine, which were mostly too light."}, "notes": ["A carrier's mass is the harmonic mean over directions.", "The distance to the next band is the least at one k-point, among the states within 0.1 eV of the edge.", "Real 4f levels, which are left out, can lie within the gap, and then take the place of a band edge.", "Coordinates of k are in the reciprocal axes of the conventional cell.", "The remaining notes are on the crystal's structure and ground state.", "Nd is calculated as trivalent, with its 4f electrons held in the core, so their moment and levels are left out. Its PAW file is pslibrary's, regenerated with an added f projector that was set by agreement with VASP.", "r²SCAN binds monovalent Cu in oxides too weakly against divalent Cu and the metal, by about 0.1 eV for each Cu atom in our test against measurement. So it makes Cu₂O unstable against CuO and Cu, though the real one is stable.", "r²SCAN puts Cu's and Ag's filled d levels too high, so such a compound's gap is typically 0.8 to 1.5 eV too narrow, and can close."], "caution": "Some of these results are doubtful; see the notes after them.", "values": {"electron_mass_mₑ": 0.65, "electron_masses_by_direction_mₑ": {"in the ab plane": 0.62, "along c": 0.72}, "electron_density_of_states_mass_mₑ": 1.5, "effective_density_of_conduction_states_at_300_K_per_cm3": 4.7e+19, "conduction_bottom_at": "zone-boundary point k = (0.5, 0, 0.5)", "distance_to_the_next_conduction_band_eV": 1.51, "hole_mass_mₑ": 2.2, "hole_masses_by_direction_mₑ": {"in the ab plane": 4.2, "along c": 1.1}, "hole_density_of_states_mass_mₑ": 4.8, "effective_density_of_valence_states_at_300_K_per_cm3": 2.6e+20, "valence_top_at": "zone-boundary point k = (0, 0, 1.5)", "distance_to_the_next_valence_band_eV": 0.0}, "structure": {"cell": {"a": 3.746, "c": 17.009}, "sites": [["Nd", "3a", 0, 0, 0], ["Cu", "3b", 0, 0, 0.5], ["O", "6c", 0, 0, 0.3943]], "relaxed_in": "r²SCAN", "starting_structure": "a measured one from the Crystallography Open Database"}, "ground_state": {"method": "r²SCAN", "program": "our DFT code", "energy_above_hull_meV_per_atom": 38, "magnetic_order_without_4f_moments": "none"}, "notes_on_the_results": {"notes": ["Two bands meet at the valence top.", "HSE06 puts the valence top near k = (0.41, 0.19, 0.5), so the holes' masses may differ from these."]}, "run_times": {"this_property": ["Our DFT code, r²SCAN single point with band energies, 5 runs (4 atoms, 196 k-points): from 6 s (bands at 98 k-points) to 12 s (bands at 320 k-points) on 4 vCPUs (AMD EPYC), summing to 44 s.", "BoltzTraP2, band interpolation and Boltzmann transport (4 atoms, 4 bands, 606 irreducible k-points): 11 s on 4 vCPUs (AMD EPYC).", "Together these used 3.7 vCPU-minutes."]}}